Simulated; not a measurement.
{"formula": "CaScPt2Zn2", "space_group": "P-3m1", "property": "electric field gradients and quadrupole couplings", "method": {"name": "r²SCAN", "program": "dft", "known_error": "These runs use's own PAW data, which differ from the ground state's."}, "notes": ["The gradients are for atoms at rest. Vzz is the tensor's principal value of largest size. A coupling is the size of eQVzz/h, for the isotope's tabulated quadrupole moment Q (Stone, IAEA, INDC(NDS)-0833, 2021).", "Spin–orbit coupling is left out, which can move the gradients at and beside Pt. In our tests it moved some heavy elements' by next to nothing, and Bi's in Bi₂Se₃ by over half.", "We haven't compared a gradient at Pt with measurement, so the known error doesn't cover it."], "caution": "Some of these results are doubtful; see the notes after them.", "values": {"sites": {"Ca": {"Vzz_1e21_V_per_m2": -2.1, "asymmetry": 0.0, "isotope": "43Ca", "quadrupole_coupling_size_MHz": 2.07, "highest_NQR_line_MHz": 0.443}, "Sc": {"Vzz_1e21_V_per_m2": null}, "Pt": {"Vzz_1e21_V_per_m2": 18.9, "asymmetry": 0.0, "Vzz_axis": "along c"}, "Zn": {"Vzz_1e21_V_per_m2": 8.0, "asymmetry": 0.0, "isotope": "67Zn", "quadrupole_coupling_size_MHz": 23.6, "highest_NQR_line_MHz": 7.08}}}, "structure": {"cell": {"a": 4.355, "c": 7.005}, "sites": [["Ca", "1a", 0, 0, 0], ["Sc", "1b", 0, 0, 0.5], ["Pt", "2d", "1/3", "2/3", 0.2964], ["Zn", "2d", "1/3", "2/3", 0.7095]], "relaxed_in": "r²SCAN", "starting_structure": "a calculated one from the Alexandria database"}, "ground_state": {"method": "r²SCAN", "program": "dft", "energy_above_hull_meV_per_atom": 76, "magnetic_order": "none"}, "notes_on_the_results": {"notes": ["In 10²¹ V/m², Vzz comes out as −0.01 (asymmetry 0.00) at Sc. That isn't given as a value, since it changes much with the k-points.", "By Löwdin's projections in the DFT code, Pt's d orbitals hold 9.27 electrons, and dxy + dx²−y² − (dxz + dyz)/2 − dz² is −0.07, with z along the axis of Vzz. These counts move charge from anions to cations, so they compare only between sites with like neighbours, and to about 0.03 electron. A positive imbalance makes Vzz more positive, but uneven p orbitals, which aren't counted, often outweigh it.", "The gradient at Pt is what is left of large parts that cancel.", "At Ca and Zn, a coarser mesh of k-points may change the gradient by up to a quarter, or by 0.04 × 10²¹ V/m² where it is small."]}, "run_times": {"this_property": ["r²SCAN single point with electric field gradients (6 atoms, 3,600 k-points): 29 s on 4 vCPUs (Intel Xeon).", "r²SCAN single point with electric field gradients on a coarser k-mesh as a check (6 atoms, 2,025 k-points): 43 s on 4 vCPUs (Intel Xeon).", "r²SCAN single point (6 atoms, 847 k-points): 35 s on 4 vCPUs (Intel Xeon).", "Together these used 7.1 vCPU-minutes."]}}